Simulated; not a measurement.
{"material": "amorphous SiO₂/largely crystalline HfO₂ with an oxide layer of 75% Zr and 25% Hg", "family": "dipole layers between amorphous silica and largely crystalline hafnia", "design": {"dopant": "Zr", "codopant": "Hg", "share": 25}, "added_cations_1e14_per_cm2": {"Hg": 1.81, "Zr": 5.44}, "method": "Learned potentials made this structure. NEP89 quenched the two films, and PET-MAD relaxed them, and then, with every mass set to 25 u, melted the middle of the stack at 5000 K, held it at 3200 K for 4.5 ps, cooled it to 1400 K in 9 ps and then to 100 K, and relaxed it. r²SCAN at 500 eV (PAW, Γ point, dipole correction) then relaxed it for up to 12 steps, towards 0.12 eV/Å. Atoms tagged 0 stayed where the potentials put them, and those tagged 2 moved as one body. The undoped stacks' and crystalline oxides' values were calculated beforehand in the DFT code, with the same PAW files. A threshold shift is the vacuum step of a blank, which is the same stack with a layer of HfO₂, less this stack's.", "check_against_measurements": "This method missed its check: for six elements, differences between mean shifts were 0.32 V off, where 0.25 was allowed and predicting no change gives 0.44. That supports a large change's direction, and not its size. The other quantities are unchecked. No measured shift was compared for Hg. No measured shift was compared for Zr.", "limits": "There is no silicon channel, gate metal or fixed charge, and the layer was put at the interface by hand. The potentials have no explicit long-range electrostatics. PET-MAD's energies favour large dipoles more than r²SCAN's do, so it probably exaggerates differences between layers. The slab's free faces can set its gap. The melt's height is fixed by an assumed volume for each oxide, which the added thickness mostly repeats.", "note": "This is one small glass. Its step scatters from glass to glass by 0.6 to 1.2 V, depending on the layer, so only the mean of many is a prediction. A state's shares are as the DFT code divides it among the atoms, and another division would give other shares.", "zero_of_the_shifts": "The blank only adds HfO₂ to HfO₂, which should shift nothing, yet its vacuum step lies 0.26 ± 0.05 V from that of the stack with no layer, for an unknown cause. So the zero of these shifts is unsure by about that much, and those from the blank were mostly more negative than the measured ones.", "threshold_shift_of_all_cells_V": {"mean": -0.465, "standard_error": 0.078, "cells": 104, "mean_from_the_stack_with_no_layer": -0.166}, "r2SCAN": {"vacuum_step_hafnia_less_silica_eV": -1.352, "slab_gap_eV": 3.679, "highest_filled_state_shares": {"O": 0.9, "Si": 0.0, "Hf": 0.03, "Zr": 0.01, "Hg": 0.06}, "lowest_empty_state_shares": {"O": 0.49, "Si": 0.02, "Hf": 0.03, "Zr": 0.07, "Hg": 0.39}, "threshold_shift_V": 0.013, "largest_force_left_eV_per_angstrom": 0.558, "dopants": {"Hg": {"effective_coordination_number": 2.19, "oxygen_bond_angstrom": 2.038, "share_of_its_oxygens_on_Si": 0.4, "share_of_its_oxygens_on_Hf": 0.4}, "Zr": {"effective_coordination_number": 5.23, "oxygen_bond_angstrom": 2.068, "share_of_its_oxygens_on_Si": 0.32, "share_of_its_oxygens_on_Hf": 0.6}}, "Si_O_Si_bridges": 42, "oxygens_on_one_Si": 12, "O_O_bonds": 0}, "structure_from_the_learned_potentials": {"cell_angstrom": [10.5, 10.5, 30.0], "elements": "O Si O O O O Si O O O Si O O O Si O O Si O Si O Si O O O Si O Si Si O Si Si O O O O Si O O O O O Si O O O O O Si Si Si Si O O O O O O O O Si O O Si Si Si O O Si O Si O Hf O O O Hf Hf Hf O O O Hf Hf O O O Hf Hf O O Hf O O O O Hf O O Hf Hf Hf O O O O O O Hf O Hf O O O O O Hf O Hf Hf O Hf O Hf O O O O O O Hf O Hf O O O O O Hf Hf O O O O O O O Zr O Zr Zr O Hg O O Zr O Zr O O O Zr O O O Hg", "tags": "1010111101100101101110101000101111011100001000010010101001000001011011002222222111221221121211111221122211222111212121212121212122112212121112111111111111111111111111", "positions_angstrom": [[9.726, 4.025, 12.907], [9.276, 6.598, 9.15], [4.04, 9.345, 12.159], [2.996, 5.014, 5.433], [8.19, 2.454, 11.396], [7.43, 3.14, 13.97], [9.87, 7.9, 14.446], [9.733, 0.35, 16.059], [1.563, 6.036, 7.164], [8.932, 6.091, 10.68], [8.987, 0.245, 14.629], [9.256, 2.443, 7.717], [2.486, 1.594, 9.157], [7.434, 0.225, 15.107], [8.118, 1.306, 7.606], [10.111, 1.343, 9.887], [2.411, 5.716, 10.935], [5.619, 5.34, 8.704], [5.924, 9.585, 10.307], [4.405, 10.012, 10.671], [9.318, 1.463, 13.622], [3.418, 9.474, 7.687], [3.888, 3.534, 10.855], [8.483, 7.932, 8.631], [6.468, 9.935, 12.815], [4.455, 5.193, 6.136], [5.246, 6.572, 5.773], [1.819, 4.564, 6.5], [7.099, 9.462, 11.404], [4.248, 5.209, 7.793], [3.287, 2.224, 11.528], [1.037, 2.16, 9.783], [9.031, 7.852, 15.902], [0.875, 7.435, 14.781], [0.328, 7.123, 9.096], [8.618, 4.402, 16.213], [6.033, 0.23, 15.904], [1.63, 2.27, 11.3], [0.644, 3.569, 9.004], [4.739, 2.2, 7.85], [10.146, 8.079, 6.722], [4.772, 8.794, 7.111], [8.261, 6.636, 12.086], [6.522, 4.073, 8.185], [7.016, 1.912, 6.572], [3.622, 9.763, 9.289], [6.17, 6.789, 8.231], [8.361, 10.357, 11.002], [5.922, 2.996, 7.094], [5.887, 7.631, 6.858], [8.489, 1.296, 10.3], [8.675, 8.676, 7.206], [4.856, 10.395, 14.769], [8.685, 10.321, 7.255], [4.244, 1.068, 10.98], [0.257, 4.085, 6.397], [2.465, 3.141, 7.021], [9.389, 6.922, 13.227], [2.119, 8.528, 7.54], [7.323, 1.287, 9.021], [10.026, 3.853, 7.85], [3.101, 0.407, 6.954], [5.366, 3.873, 5.834], [3.891, 5.112, 11.198], [0.922, 7.451, 7.603], [8.653, 2.806, 12.942], [6.564, 5.878, 16.026], [9.201, 5.213, 8.251], [5.068, 9.402, 13.456], [5.15, 5.578, 10.234], [3.167, 1.871, 7.702], [7.318, 8.254, 6.368], [9.732, 2.394, 23.038], [8.377, 9.398, 24.498], [3.126, 5.894, 24.508], [8.376, 5.894, 24.5], [9.744, 5.893, 23.031], [7.075, 4.141, 24.137], [9.744, 9.395, 23.029], [1.749, 9.75, 20.598], [2.593, 1.641, 15.919], [7.004, 2.582, 20.083], [1.83, 7.644, 24.138], [7.082, 7.644, 24.129], [3.507, 9.63, 18.6], [8.318, 0.658, 22.548], [5.927, 2.396, 24.566], [2.579, 3.889, 20.399], [0.36, 5.864, 19.23], [3.068, 4.136, 22.557], [4.268, 5.344, 12.757], [1.822, 0.646, 24.145], [6.974, 9.049, 20.354], [4.306, 9.298, 20.961], [1.287, 9.152, 16.774], [0.179, 6.03, 17.144], [5.467, 9.016, 18.923], [0.674, 2.394, 24.567], [5.597, 4.142, 22.753], [5.058, 5.847, 17.945], [2.733, 7.899, 20.328], [4.492, 5.894, 23.035], [0.348, 4.142, 22.755], [5.936, 5.899, 24.558], [9.45, 2.247, 20.898], [9.621, 5.972, 20.937], [3.081, 7.646, 22.554], [5.596, 0.648, 22.753], [4.48, 2.396, 23.044], [3.421, 1.687, 18.578], [3.397, 0.58, 20.392], [4.09, 4.394, 19.126], [5.938, 9.393, 24.559], [3.429, 2.201, 13.119], [5.607, 7.646, 22.741], [6.203, 4.065, 17.833], [7.075, 0.647, 24.137], [6.941, 5.685, 20.68], [4.492, 9.396, 23.037], [0.238, 0.695, 20.347], [3.118, 2.397, 24.526], [8.022, 7.325, 20.3], [8.319, 4.135, 22.549], [8.179, 4.168, 20.433], [0.685, 5.898, 24.562], [0.702, 0.542, 18.39], [3.126, 9.397, 24.509], [1.777, 1.958, 20.7], [0.348, 0.648, 22.754], [3.067, 0.658, 22.559], [8.362, 6.313, 17.131], [9.225, 7.779, 18.644], [1.824, 4.141, 24.144], [8.369, 2.396, 24.517], [4.414, 7.229, 19.354], [0.359, 7.645, 22.745], [8.826, 5.114, 18.782], [8.332, 7.646, 22.544], [7.642, 0.539, 20.457], [1.731, 7.173, 16.594], [9.5, 9.678, 20.982], [0.684, 9.392, 24.561], [1.596, 7.439, 18.712], [2.072, 5.925, 20.679], [6.741, 7.123, 18.353], [5.868, 1.751, 16.569], [1.813, 4.377, 14.673], [5.594, 5.997, 14.055], [4.306, 2.442, 20.9], [9.836, 9.618, 17.58], [2.388, 0.332, 17.332], [4.97, 4.149, 15.101], [10.45, 4.175, 15.372], [1.06, 4.065, 19.159], [9.54, 9.4, 13.903], [3.248, 3.106, 14.795], [8.733, 0.315, 18.847], [6.783, 3.578, 15.833], [7.557, 7.961, 11.554], [7.121, 5.777, 12.833], [5.176, 7.91, 14.058], [5.27, 2.575, 18.894], [5.97, 9.632, 17.084], [3.602, 6.409, 16.715], [5.682, 0.549, 19.537], [0.843, 4.886, 11.926]]}, "structure_after_r2SCAN": {"cell_angstrom": [10.5, 10.5, 30.0], "elements": "O Si O O O O Si O O O Si O O O Si O O Si O Si O Si O O O Si O Si Si O Si Si O O O O Si O O O O O Si O O O O O Si Si Si Si O O O O O O O O Si O O Si Si Si O O Si O Si O Hf O O O Hf Hf Hf O O O Hf Hf O O O Hf Hf O O Hf O O O O Hf O O Hf Hf Hf O O O O O O Hf O Hf O O O O O Hf O Hf Hf O Hf O Hf O O O O O O Hf O Hf O O O O O Hf Hf O O O O O O O Zr O Zr Zr O Hg O O Zr O Zr O O O Zr O O O Hg", "tags": "1010111101100101101110101000101111011100001000010010101001000001011011002222222111221221121211111221122211222111212121212121212122112212121112111111111111111111111111", "positions_angstrom": [[10.043, 4.176, 12.652], [9.276, 6.598, 9.15], [4.01, 9.638, 12.164], [2.996, 5.014, 5.433], [8.44, 2.622, 11.16], [7.806, 3.151, 13.688], [10.374, 8.025, 14.034], [10.262, 0.403, 15.631], [1.563, 6.036, 7.164], [8.888, 6.115, 10.651], [9.492, 0.329, 14.214], [9.256, 2.443, 7.717], [2.486, 1.594, 9.157], [7.918, 0.284, 14.632], [8.118, 1.306, 7.606], [10.184, 1.243, 9.779], [2.764, 6.081, 11.139], [5.619, 5.34, 8.704], [5.93, 9.586, 10.289], [4.436, 10.131, 10.623], [9.792, 1.589, 13.25], [3.418, 9.474, 7.687], [3.719, 3.683, 10.731], [8.483, 7.932, 8.631], [6.46, 10.074, 12.733], [4.455, 5.193, 6.136], [5.246, 6.572, 5.773], [1.819, 4.564, 6.5], [7.124, 9.53, 11.369], [4.248, 5.209, 7.793], [3.319, 2.284, 11.397], [1.046, 2.148, 9.77], [9.688, 8.055, 15.557], [1.382, 7.514, 14.202], [0.328, 7.123, 9.096], [9.174, 4.582, 15.727], [6.654, 0.305, 15.628], [1.65, 2.258, 11.279], [0.644, 3.569, 9.004], [4.739, 2.2, 7.85], [10.146, 8.079, 6.722], [4.772, 8.794, 7.111], [8.337, 6.711, 12.073], [6.522, 4.073, 8.185], [7.016, 1.912, 6.572], [3.622, 9.763, 9.289], [6.17, 6.789, 8.231], [8.379, 10.448, 11.01], [5.922, 2.996, 7.094], [5.887, 7.631, 6.858], [8.572, 1.322, 10.215], [8.675, 8.676, 7.206], [5.152, 10.531, 14.824], [8.685, 10.321, 7.255], [4.365, 1.227, 10.774], [0.257, 4.085, 6.397], [2.465, 3.141, 7.021], [9.626, 6.988, 13.026], [2.119, 8.528, 7.54], [7.323, 1.287, 9.021], [10.026, 3.853, 7.85], [3.101, 0.407, 6.954], [5.366, 3.873, 5.834], [4.085, 5.16, 11.279], [0.922, 7.451, 7.603], [9.032, 2.919, 12.666], [7.095, 6.01, 15.77], [9.201, 5.213, 8.251], [5.088, 9.571, 13.411], [5.322, 5.542, 10.274], [3.167, 1.871, 7.702], [7.318, 8.254, 6.368], [10.495, 2.402, 22.524], [9.14, 9.405, 23.984], [3.89, 5.901, 23.994], [9.14, 5.901, 23.986], [10.508, 5.9, 22.517], [7.839, 4.149, 23.623], [10.508, 9.403, 22.515], [2.48, 9.746, 20.115], [3.0, 1.974, 15.696], [7.744, 2.599, 19.71], [2.593, 7.651, 23.624], [7.845, 7.652, 23.615], [4.251, 9.612, 18.14], [9.082, 0.665, 22.034], [6.69, 2.404, 24.052], [3.264, 3.907, 19.882], [1.111, 5.931, 18.7], [3.832, 4.144, 22.043], [4.558, 5.091, 12.844], [2.586, 0.653, 23.631], [7.743, 9.1, 19.951], [5.053, 9.316, 20.455], [2.084, 9.164, 16.115], [0.814, 6.17, 16.625], [6.227, 9.027, 18.545], [1.438, 2.402, 24.054], [6.361, 4.149, 22.239], [5.781, 5.869, 17.545], [3.446, 7.935, 19.786], [5.256, 5.902, 22.522], [1.112, 4.149, 22.241], [6.7, 5.907, 24.044], [10.211, 2.237, 20.395], [10.392, 5.98, 20.429], [3.844, 7.654, 22.04], [6.36, 0.656, 22.239], [5.244, 2.403, 22.531], [4.256, 1.626, 18.03], [4.103, 0.585, 19.856], [4.752, 4.392, 18.59], [6.701, 9.4, 24.045], [3.592, 2.258, 12.968], [6.371, 7.653, 22.228], [7.051, 4.157, 17.6], [7.839, 0.654, 23.623], [7.716, 5.741, 20.235], [5.255, 9.403, 22.523], [0.967, 0.675, 19.784], [3.882, 2.404, 24.012], [8.811, 7.402, 19.865], [9.083, 4.143, 22.035], [8.9, 4.224, 19.92], [1.449, 5.905, 24.048], [1.599, 0.419, 17.863], [3.889, 9.405, 23.996], [2.507, 1.965, 20.11], [1.112, 0.656, 22.24], [3.831, 0.665, 22.045], [9.038, 6.443, 16.739], [10.01, 7.839, 18.213], [2.587, 4.149, 23.63], [9.132, 2.404, 24.003], [5.155, 7.221, 18.918], [1.123, 7.652, 22.231], [9.584, 5.183, 18.277], [9.095, 7.654, 22.03], [8.43, 0.587, 19.985], [2.42, 7.154, 15.944], [10.262, 9.644, 20.485], [1.448, 9.399, 24.047], [2.409, 7.434, 18.087], [2.766, 5.963, 20.148], [7.497, 7.195, 18.0], [6.628, 1.808, 16.322], [2.453, 4.896, 14.707], [5.684, 6.17, 14.18], [5.018, 2.46, 20.384], [10.642, 9.635, 17.072], [3.255, 0.32, 16.709], [5.452, 4.189, 15.162], [11.048, 4.274, 15.083], [1.78, 4.122, 18.599], [10.046, 9.507, 13.447], [3.714, 3.37, 14.545], [9.634, 0.37, 18.416], [7.378, 3.682, 15.544], [7.638, 8.062, 11.592], [7.238, 5.935, 12.946], [5.108, 8.054, 13.924], [6.033, 2.578, 18.483], [6.76, 9.627, 16.703], [4.404, 6.492, 16.117], [6.491, 0.565, 19.071], [1.118, 5.186, 11.847]]}, "run_times": ["melt and quench of 2 cells with the learned potential PET-MAD, 64 runs (166 atoms): 2,075 to 6,027 s each on 4 vCPUs (AMD EPYC, Intel Xeon).", "r²SCAN relaxation, 120 runs (166 atoms): 161 to 1,134 s each on 16 vCPUs (AMD EPYC, Intel Xeon).", "HSE06 single point, 3 runs (166 atoms): 475 to 554 s each on 16 vCPUs (AMD EPYC)."]}